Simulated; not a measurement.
{"title": "CH₃Cl breaking its C–Cl bond, on bare Pd(111)", "sort": "an etchant's dissociation", "process": "chemical etching, by neutral molecules or atoms in a vacuum, with no ions, light or solvent", "equation": "the surface + CH₃Cl(g) → CH₃ (on 1 Pd) + Cl (on 3 Pd)", "notation": "A star marks an atom that is bound to the rest of the solid, a dot a dangling bond, and (g) one molecule or atom in the gas.", "surface": "bare Pd(111).", "molecules": ["CH₃Cl, chloromethane"], "series": [{"series": "A molecule breaks one of its bonds on a bare surface (the surface: bare Pd(111))", "what_changes": "the etchant", "here": "CH₃Cl"}, {"series": "A molecule breaks one of its bonds on a bare surface (the etchant: CH₃Cl)", "what_changes": "the surface and its site", "here": "bare Pd(111)"}], "method": {"slab": "The slab was cut from the bulk crystal, with 4 atomic layers. The lowest 2 are held at the bulk's places. For this record DFT relaxed all but the 32 held atoms of the slab's 64 (Pd₆₄), in a periodic cell of 11.00 by 11.00 Å at 120° (1.05 nm²) that is 22.5 Å high.", "dft": "Plane-wave PAW DFT, with a cutoff of 510 eV (around which the plane waves fade out), a 3×3 mesh of k-points shifted from Γ by 0.5 and 0.5 of a step, Gaussian smearing of 0.2 eV and a dipole correction. Each gas is one molecule in a box, at the same cutoff. Structures were converged on r²SCAN+rVV10's own forces, to 0.03 eV/Å unless a doubt says otherwise, by our optimiser, in which a learned potential only chooses the next point. Each energy is then a single point with a search for lower electronic states, magnetic ones included. That search keeps the metal's magnetic order.", "search": "Paths were searched with the potential PET-MAD (PET-MAD-S 1.6, learned from r²SCAN without spin), with D3(BJ) added. From 2 choices of reacting atoms it relaxed 107 poses with the bonds half made, tried to climb from 20 of them to saddles, and drove the bonds from 10 other starts, and found 19 paths, repeats included. The choices were of these sorts: with only Cl drawn to Pd; with Cl drawn to Pd and C to Pd. 6 of the lowest paths were then tried in DFT. The record gives one that runs downhill from the gas if there is one, and otherwise the lowest, preferring those without side reactions. Each saddle has a negative curvature in DFT, and was followed down on both sides. A lower path, or another reaction altogether, may exist. Any barrier between the gas and the path's start wasn't searched for in DFT. Beside those counts, a second search from 35 new starts, with another learned potential, offered DFT two further paths. The path that is given came from it. The lowest product was sought from poses of the whole gas, and then by 420 relaxations in another learned potential, with the fragments set down at random sites or as in like cases' products. DFT relaxed 4 of the forms that those searches gave. The times that are listed leave out those searches' runs on the potentials.", "zero_point_terms": "They are harmonic, from the vibrations of 6 atoms at and around the reacting bonds, with all the others held."}, "known_errors": ["This sort of step hasn't been checked against measurements. Where 17 saddles from the same search were set against experiments, mostly for small molecules on silicon and metals, r²SCAN+rVV10's energy from the gas was off by 0.38 eV on average (70% of their mean size), and too low in 16. In a related check of 14 measured bonds of H, O, Cl and I atoms to metals, r²SCAN+rVV10 overbound by a mean 12% (28% in the four with a halogen), where RPBE erred by 5%.", "In a random 44 steps with a whole barrier, a harder search from another seed moved that by a mean 0.04 eV (3%), and lowered no highest saddle by over 0.05 eV, but in two it found only a barrier 0.3 or 0.5 eV (5 or 48%) higher. Of eight with a partial or stray path, it lowered one by 1.05 eV (75% of those barriers' mean). Of 11 with no barrier, it gave a saddle in one. ", "Energies are electronic ones, extrapolated to no smearing, with no zero-point, thermal or entropy terms and no spin–orbit coupling. They hold for this slab and coverage, and the slab's size wasn't varied for this case."], "doubts": ["Some of these results are doubtful; see the notes after them."], "reacting_bonds": {"mechanism_searched": "One C–Cl bond parts. The halves were drawn towards open atoms of the surface, but are free to end anywhere, or to part further.", "site_and_mechanism": "with only Cl drawn to Pd", "bonds_to_break": ["Cl69–C65"], "pairs_that_the_search_drew_together": ["Pd49–Cl69"]}, "outcome": "One saddle was found on the path. The lowest product found with no other bond of the gas parted is another form of CH₃ (on 1 Pd) + Cl (on 3 Pd).", "values": [{"quantity": "barrier", "definition": "The energy of the saddle less that of the path's start.", "eV": {"r²SCAN+rVV10": 0.8, "rev-vdW-DF2": 0.9, "RPBE": 1.04}, "agreement": "The slab's 2 methods with dispersion span 0.10 eV, or 12% of r²SCAN+rVV10's value.", "zero_point_term_to_add_eV": {"r²SCAN+rVV10": -0.13}}, {"quantity": "saddle's energy from the gas", "definition": "The energy of the saddle less that of the reactants apart. It's negative where the saddle lies below the gas's level.", "eV": {"r²SCAN+rVV10": 0.13, "rev-vdW-DF2": 0.39, "RPBE": 1.2}, "zero_point_term_to_add_eV": {"r²SCAN+rVV10": -0.11}}, {"quantity": "reverse barrier", "definition": "The energy of the saddle less that of the path's end.", "eV": {"r²SCAN+rVV10": 1.72, "rev-vdW-DF2": 1.66, "RPBE": 1.49}, "agreement": "The slab's 2 methods with dispersion span 0.06 eV, or 3% of r²SCAN+rVV10's value.", "zero_point_term_to_add_eV": {"r²SCAN+rVV10": -0.06}}, {"quantity": "largest rise", "definition": "Each method's own largest rise from one state to a later one, between the reactants and the products, among the states that it calculated. In r²SCAN+rVV10 it's from the path's start to the saddle.", "eV": {"r²SCAN+rVV10": 0.8, "rev-vdW-DF2": 0.9, "RPBE": 1.2}, "agreement": "The slab's 2 methods with dispersion span 0.10 eV, or 12% of r²SCAN+rVV10's value.", "zero_point_term_to_add_eV": {"r²SCAN+rVV10": -0.13}}, {"quantity": "adsorption energy", "definition": "The energy of the path's start less that of the reactants apart. It's negative where the gas binds, before it reacts. Only places near the reacting sites were searched.", "eV": {"r²SCAN+rVV10": -0.67, "rev-vdW-DF2": -0.52, "RPBE": 0.15}, "zero_point_term_to_add_eV": {"r²SCAN+rVV10": 0.02}}, {"quantity": "reaction energy", "definition": "The energy of the path's end less that of the reactants apart. It's negative where the step releases energy. The product is the minimum in which this path ends, and may not be the lowest.", "eV": {"r²SCAN+rVV10": -1.58, "rev-vdW-DF2": -1.27, "RPBE": -0.29}, "zero_point_term_to_add_eV": {"r²SCAN+rVV10": -0.05}}, {"quantity": "reaction energy to the lowest product found", "definition": "The energy of the same bond's splitting, to the lowest product of a separate search over sites and conformers, which a learned potential proposed and DFT relaxed. No path to that product was calculated. This case's series take this value. In it C65 is bonded to H66, H68, H67 and Pd57; Cl69 is bonded to Pd64, Pd49 and Pd61.", "eV": {"r²SCAN+rVV10": -1.65, "rev-vdW-DF2": -1.34, "RPBE": -0.39}}], "rate_constants": {"about": "log₁₀ of rates in s⁻¹ over one saddle at one site, by harmonic transition-state theory. Each takes its method's energies, and r²SCAN+rVV10's quantum vibrations of the atoms that the zero-point terms cover, with those under 50 cm⁻¹ raised to that. The spread is that of the methods with dispersion. It isn't the whole error, since tunnelling, other paths, anharmonic motion and the other atoms' entropy are left out. None is given where a barrier is too low for the theory, or from a molecule that the method binds by under 3kT. They haven't been checked against measurements, and aren't rates of growth or etching.", "tables": [{"of": "From the gas over the saddle. It's for a free site and an ideal gas at 1 Torr, and holds while adsorbed molecules mostly desorb again. None is given where they would mostly fill the site.", "rates": [{"celsius": 25, "log10_per_second": {"r²SCAN+rVV10": null, "rev-vdW-DF2": -2.4, "RPBE": -16.1}}, {"celsius": 250, "log10_per_second": {"r²SCAN+rVV10": 2.7, "rev-vdW-DF2": 0.2, "RPBE": -7.6}, "spread_in_decades": 2.5}, {"celsius": 600, "log10_per_second": {"r²SCAN+rVV10": 3.4, "rev-vdW-DF2": 1.9, "RPBE": -2.7}, "spread_in_decades": 1.5}]}, {"of": "From the path's start over the saddle. The molecule can desorb instead, so this doesn't rank gases by how readily they react.", "rates": [{"celsius": 25, "log10_per_second": {"r²SCAN+rVV10": 1.3, "rev-vdW-DF2": -0.4, "RPBE": null}, "spread_in_decades": 1.7}, {"celsius": 250, "log10_per_second": {"r²SCAN+rVV10": 6.5, "rev-vdW-DF2": 5.5, "RPBE": null}, "spread_in_decades": 1.0}, {"celsius": 600, "log10_per_second": {"r²SCAN+rVV10": 9.4, "rev-vdW-DF2": 8.8, "RPBE": null}, "spread_in_decades": 0.6}]}, {"of": "Backwards from the path's end over the saddle.", "rates": [{"celsius": 25, "log10_per_second": {"r²SCAN+rVV10": -14.9, "rev-vdW-DF2": -13.9, "RPBE": -11.1}, "spread_in_decades": 1.0}, {"celsius": 250, "log10_per_second": {"r²SCAN+rVV10": -2.5, "rev-vdW-DF2": -2.0, "RPBE": -0.4}, "spread_in_decades": 0.5}, {"celsius": 600, "log10_per_second": {"r²SCAN+rVV10": 4.1, "rev-vdW-DF2": 4.4, "RPBE": 5.4}, "spread_in_decades": 0.3}]}]}, "notes": ["In rev-vdW-DF2 the atoms' moments differ much from r²SCAN+rVV10's in the surface before the step, the path's start, the saddle and the path's end.", "In RPBE the atoms' moments differ much from r²SCAN+rVV10's in the surface before the step, the path's start, the saddle and the path's end."], "states": {"about": "All of these are r²SCAN+rVV10's, unless a key names another method. An atom's number is its place in the cell, and a bonded neighbour is any atom within about 1.3 times the sum of the covalent radii, which at a saddle can be a mere contact. Energies count from the surface before the step, with any arriving gas far away. An imaginary wavenumber is from DFT's curvature along a direction that the optimiser's model gave, so its size is a lower limit. Stiff vibrations are the harmonic ones above 1300 cm⁻¹, of the atoms around the reacting bonds alone. Atoms' moments are Hirshfeld's. Where a molecule has no bound empty level, its LUMO is a state of its box. A d band's centre is taken from 10 eV below the Fermi level to 5 eV above. The dipole is the whole cell's, and is positive where its positive end is on top.", "in_order": [{"state": "the surface before the step", "is": "a minimum", "bonded_neighbours_Å": {"Pd49": "9 Pd at 2.75 to 2.76"}, "bader_charges_e": {"Pd49": -0.04}, "moments_muB": {"cell": 25.02, "Pd49": 0.33}, "work_function_eV": 5.27, "d_band_centres_from_the_fermi_level_eV": {"Pd49": -1.94}, "cell's_moment_by_method_muB": {"r²SCAN+rVV10": 25.0, "rev-vdW-DF2": 0.0, "RPBE": 0.0}, "dipole_e_Å": 0.0}, {"state": "the arriving gas", "is": "a molecule of CH₃Cl", "lengths_Å": {"Cl69–C65": 1.78}, "stiff_vibrations_per_cm": [1375, 1478, 1480, 3066, 3168, 3169], "bonded_neighbours_Å": {"C65": "H68 1.09, H67 1.09, H66 1.09, Cl69 1.78", "Cl69": "C65 1.78"}, "bader_charges_e": {"C65": 0.17, "Cl69": -0.3}, "homo_lumo_gap_eV": {"r²SCAN+rVV10": 7.02}}, {"state": "the path's start", "is": "a minimum", "energy_eV": -0.67, "lengths_Å": {"Cl69–C65": 1.8, "Pd49–Cl69": 3.77}, "stiff_vibrations_per_cm": [1353, 1446, 1449, 3029, 3131, 3166], "bonded_neighbours_Å": {"Pd49": "9 Pd at 2.74 to 2.77", "C65": "H66 1.09, H67 1.09, H68 1.09, Cl69 1.80", "Cl69": "C65 1.80, Pd53 2.50"}, "bader_charges_e": {"Pd49": -0.04, "C65": 0.13, "Cl69": -0.25, "sum over the atoms from the gas": 0.06}, "moments_muB": {"cell": 24.96, "Pd49": 0.33, "C65": 0.0, "Cl69": 0.03}, "work_function_eV": 4.59, "dipole_e_Å": 0.39, "other_bonds_since_the_reactants": "Pd53–Cl69 formed"}, {"state": "the saddle", "is": "a saddle", "energy_eV": 0.13, "lengths_Å": {"Cl69–C65": 2.5, "Pd49–Cl69": 2.48}, "imaginary_wavenumber_per_cm": 226, "stiff_vibrations_per_cm": [1396, 1397, 3091, 3264, 3281], "bonded_neighbours_Å": {"Pd49": "Cl69 2.48, 9 Pd at 2.70 to 2.87", "C65": "H66 1.08, H67 1.08, H68 1.08", "Cl69": "Pd52 2.46, Pd53 2.47, Pd49 2.48"}, "bader_charges_e": {"Pd49": 0.07, "C65": -0.05, "Cl69": -0.37, "sum over the atoms from the gas": -0.24}, "moments_muB": {"cell": 24.53, "Pd49": 0.32, "C65": -0.52, "Cl69": 0.07}, "work_function_eV": 4.88, "dipole_e_Å": 0.23, "other_bonds_since_the_reactants": "Pd52–Cl69 and Pd53–Cl69 formed"}, {"state": "the path's end", "is": "a minimum", "energy_eV": -1.58, "lengths_Å": {"Cl69–C65": 3.69, "Pd49–Cl69": 2.48}, "stiff_vibrations_per_cm": [1407, 1412, 2998, 3096, 3131], "bonded_neighbours_Å": {"Pd49": "Cl69 2.48, 9 Pd at 2.72 to 2.88", "C65": "H66 1.09, H67 1.09, H68 1.09, Pd54 2.03", "Cl69": "Pd52 2.41, Pd53 2.47, Pd49 2.48"}, "bader_charges_e": {"Pd49": 0.08, "C65": -0.11, "Cl69": -0.43, "sum over the atoms from the gas": -0.46}, "moments_muB": {"cell": 24.26, "Pd49": 0.29, "C65": -0.02, "Cl69": 0.08}, "work_function_eV": 5.18, "dipole_e_Å": 0.05, "other_bonds_since_the_reactants": "Pd52–Cl69, Pd53–Cl69 and Pd54–C65 formed"}]}, "structures": {"about": "Positions in Å of the reacting groups and the atoms that hold them, with the vacuum along +z. The minima and saddles are r²SCAN+rVV10's. The slab is periodic in its plane, so two bonded atoms may be printed a cell apart.", "the path's start": "Pd49 -0.01 6.35 12.73; Pd52 1.37 3.96 12.73; Pd53 2.75 6.35 12.79; Pd54 1.37 8.75 12.72; C65 2.54 7.93 15.88; H66 2.41 7.87 16.96; H67 3.43 8.48 15.60; H68 1.66 8.33 15.38; Cl69 2.75 6.24 15.29", "the saddle": "Pd49 -0.05 6.39 12.74; Pd52 1.38 3.93 12.77; Pd53 2.81 6.39 12.74; Pd54 1.38 8.77 12.71; C65 1.42 7.65 16.00; H66 1.31 7.13 16.94; H67 2.40 7.98 15.69; H68 0.55 8.11 15.55; Cl69 1.39 5.59 14.59", "the path's end": "Pd49 -0.05 6.38 12.76; Pd52 1.38 3.89 12.73; Pd53 2.81 6.39 12.76; Pd54 1.38 8.79 12.85; C65 1.37 9.14 14.85; H66 1.25 8.16 15.30; H67 2.32 9.60 15.13; H68 0.54 9.80 15.10; Cl69 1.38 5.46 14.56"}, "notes_on_the_results": {"doubts": ["r²SCAN+rVV10 makes this slab magnetic, which is probably an artefact of the functional, and an adsorbate that quenches its moments pays for that."]}, "run_times": ["search for the step's paths with the learned potential PET-MAD and D3(BJ) (69 atoms): 725 s on 16 vCPUs (Intel Xeon).", "starts for a second search with the learned potential PET-MAD and D3(BJ) (69 atoms): 212 s on 8 vCPUs (AMD EPYC).", "searches for saddles and their ends with a learned potential, and not DFT (69 atoms): 37 s on one shared H100.", "single points on a second search's paths with the learned potential PET-MAD and D3(BJ) (69 atoms): 47 s on 4 vCPUs (AMD EPYC).", "r²SCAN+rVV10 relaxation, with the learned potential PET-MAD choosing the steps, 7 runs (64 to 69 atoms): 440 to 954 s each on 16 vCPUs (AMD EPYC, AMD EPYC 9755, Intel Xeon).", "r²SCAN+rVV10 single point, with a search for lower electronic states, 10 runs (64 to 69 atoms): 320 to 1,347 s each on 16 vCPUs (AMD EPYC, AMD EPYC 9755, Intel Xeon, Intel Xeon 6975P-C, Intel Xeon Platinum 8259CL).", "r²SCAN+rVV10 relaxation of a molecule in the DFT code, with the learned potential PET-MAD choosing the steps (5 atoms): 14 s on 8 vCPUs (AMD EPYC).", "r²SCAN+rVV10 single point of a molecule in the DFT code, with a search for lower electronic states (5 atoms): 18 s on 8 vCPUs (AMD EPYC).", "r²SCAN+rVV10 search for saddles and their ends in the DFT code, with the learned potential PET-MAD choosing the steps (69 atoms): 7,543 s on 16 vCPUs (AMD EPYC).", "rev-vdW-DF2 single point, with a search for lower electronic states, 2 runs (64 to 69 atoms): 326 to 465 s each on 16 vCPUs (Intel Xeon, Intel Xeon 6975P-C).", "RPBE single point, with a search for lower electronic states, 2 runs (64 to 69 atoms): 285 to 336 s each on 16 vCPUs (Intel Xeon, Intel Xeon 6975P-C).", "rev-vdW-DF2 single point of a molecule in the DFT code, with a search for lower electronic states (5 atoms): 15 s on 8 vCPUs (AMD EPYC).", "RPBE single point of a molecule in the DFT code, with a search for lower electronic states (5 atoms): 9 s on 8 vCPUs (AMD EPYC).", "rev-vdW-DF2 single points on 3 structures in the DFT code, with a search for lower electronic states (69 atoms): 1,125 s on 16 vCPUs (Intel Xeon).", "RPBE single points on 3 structures in the DFT code, with a search for lower electronic states (69 atoms): 1,434 s on 16 vCPUs (Intel Xeon).", "r²SCAN+rVV10 force constants by finite differences in the DFT code, 4 runs (64 to 69 atoms): 622 to 4,503 s each on 16 vCPUs (AMD EPYC, Intel Xeon).", "r²SCAN+rVV10 force constants by finite differences in the DFT code (5 atoms): 63 s on 8 vCPUs (AMD EPYC)."]}